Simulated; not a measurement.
{"formula": "TlBeInF4", "space_group": "P2_1/m", "property": "electric field gradients and quadrupole couplings", "method": {"name": "r²SCAN", "program": "dft", "known_error": "In our tests on 74 crystals, 83 quadrupole couplings of various elements lay typically 10% from the measured ones, and within 25% four times in five, though small ones can be far off."}, "notes": ["The gradients are for atoms at rest. Vzz is the tensor's principal value of largest size. A coupling is the size of eQVzz/h, for the isotope's tabulated quadrupole moment Q (Stone, IAEA, INDC(NDS)-0833, 2021). A site's number counts its element's sites in the structure's order.", "Spin–orbit coupling is left out, which can move the gradients at and beside Tl and In. In our tests it moved some heavy elements' by next to nothing, and Bi's in Bi₂Se₃ by over half.", "We haven't compared a gradient at Tl with measurement, so the known error doesn't cover it.", "The remaining notes are on the crystal's structure and ground state.", "Without spin–orbit coupling, the gap in r²SCAN of a halide of Tl or Pb is typically about 10% too narrow.", "With spin–orbit coupling a gap in r²SCAN is usually too narrow, so it needn't be nearer the real one than the gap without."], "values": {"sites": {"Tl": {"Vzz_1e21_V_per_m2": -3.64, "asymmetry": 0.55}, "Be": {"Vzz_1e21_V_per_m2": -0.043, "asymmetry": 0.63, "isotope": "9Be", "quadrupole_coupling_size_MHz": 0.055, "highest_NQR_line_MHz": 0.029}, "In": {"Vzz_1e21_V_per_m2": -9.72, "asymmetry": 0.36, "Vzz_axis": "at 24° to its shortest bond (to F)", "isotope": "115In", "quadrupole_coupling_size_MHz": 181, "highest_NQR_line_MHz": 29.9}, "F1": {"Vzz_1e21_V_per_m2": -5.63, "asymmetry": 0.75}, "F2": {"Vzz_1e21_V_per_m2": 4.03, "asymmetry": 0.05}, "F3": {"Vzz_1e21_V_per_m2": 4.74, "asymmetry": 0.3}}}, "structure": {"cell": {"a": 5.9, "b": 5.616, "c": 7.173, "beta": 101.07}, "sites": [["Tl", "2e", 0.2191, 0.25, 0.0932], ["Be", "2e", 0.4974, 0.25, 0.7184], ["In", "2e", 0.8302, 0.25, 0.4335], ["F", "2e", 0.4588, 0.25, 0.4978], ["F", "2e", 0.7617, 0.25, 0.7915], ["F", "4f", 0.3877, 0.0246, 0.7921]], "relaxed_in": "r²SCAN", "starting_structure": "a calculated one from the Alexandria database"}, "ground_state": {"method": "r²SCAN", "program": "dft", "energy_above_hull_meV_per_atom": 20, "magnetic_order": "none"}, "notes_on_the_results": {"notes": ["By Löwdin's projections, In's p orbital along the axis of Vzz holds 0.35 electrons, and the two across it 0.25 each on average. These counts move charge from anions to cations, so they compare only between sites with like neighbours, and to about 0.03 electron. In our tests an imbalance of under 0.2 electron followed the gradient poorly."]}, "run_times": {"this_property": ["r²SCAN single point with electric field gradients (14 atoms, 160 k-points): 19 s on 4 vCPUs (Intel Xeon).", "r²SCAN single point (14 atoms, 160 k-points): 20 s on 4 vCPUs (Intel Xeon).", "Together these used 2.6 vCPU-minutes."]}}